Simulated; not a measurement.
{"formula": "C16H22La2O14P4", "space_group": "P-1", "property": "effective masses", "method": {"name": "r²SCAN+rVV10 without spin–orbit coupling or phonons, as the bare bands' conductivity masses, averaged over each edge's carriers at 300 K", "program": "The DFT code and BoltzTraP2 26.3.1"}, "notes": ["A carrier's mass is the harmonic mean over directions.", "The distance to the next band is the least at one k-point, among the states within 0.1 eV of the edge.", "Values are capped at 50 mₑ. A heavier mass is only rough, and the interpolation's noise can make it far too light.", "Coordinates of k are in the reciprocal axes of the conventional cell.", "The remaining notes are on the crystal's structure and ground state.", "The gap in r²SCAN+rVV10 is typically 20 to 30% too narrow, by our tests."], "caution": "Some of these results are doubtful; see the notes after them.", "structure": {"cell": {"a": 5.675, "b": 9.578, "c": 11.739, "alpha": 104.57, "beta": 96.38, "gamma": 105.55}, "sites": [["La", "2i", 0.141, 0.3206, 0.4975], ["H", "2i", 0.0302, 0.4963, 0.1606], ["H", "2i", 0.0538, 0.2695, 0.8467], ["H", "2i", 0.0988, 0.3287, 0.1626], ["H", "2i", 0.199, 0.64, 0.0407], ["H", "2i", 0.2454, 0.1627, 0.7922], ["H", "2i", 0.2867, 0.8577, 0.04], ["H", "2i", 0.3283, 0.9816, 0.8809], ["H", "2i", 0.3696, 0.8783, 0.668], ["H", "2i", 0.3728, 0.7132, 0.6576], ["H", "2i", 0.4564, 0.8342, 0.3225], ["H", "2i", 0.4632, 0.6874, 0.8922], ["C", "2i", 0.0271, 0.0737, 0.9098], ["C", "2i", 0.0616, 0.1533, 0.8151], ["C", "2i", 0.1589, 0.9192, 0.0226], ["C", "2i", 0.1846, 0.9908, 0.9334], ["C", "2i", 0.1835, 0.4497, 0.1738], ["C", "2i", 0.3329, 0.5791, 0.0231], ["C", "2i", 0.3495, 0.4746, 0.0854], ["C", "2i", 0.4799, 0.6048, 0.9388], ["P", "2i", 0.1591, 0.9385, 0.3247], ["P", "2i", 0.325, 0.5327, 0.3303], ["O", "2i", 0.0793, 0.8532, 0.4128], ["O", "2i", 0.1056, 0.5256, 0.3975], ["O", "2i", 0.1892, 0.1058, 0.3609], ["O", "2i", 0.2626, 0.776, 0.6577], ["O", "2i", 0.422, 0.9223, 0.299], ["O", "2i", 0.4744, 0.436, 0.3726], ["O", "2i", 0.4958, 0.3076, 0.6445]], "relaxed_in": "r²SCAN+rVV10", "starting_structure": "a measured one from the Crystallography Open Database"}, "values": {"electron_mass_mₑ": 4.2, "electron_masses_by_direction_mₑ": {"at 2° from a": 1.5, "at 14° from b": 18, "normal to the ab plane": "over 50"}, "electron_density_of_states_mass_mₑ": 5.2, "effective_density_of_conduction_states_at_300_K_per_cm3": 3e+20, "conduction_bottom_at": "zone-boundary point k = (−0.5, 0.5, 0.5)", "distance_to_the_next_conduction_band_eV": 0.04, "hole_mass_mₑ": 7.7, "hole_masses_by_direction_mₑ": {"along [110]": 2.8, "at 11° from the normal to the ab plane": 44, "at 22° from a": "over 50"}, "hole_density_of_states_mass_mₑ": 9.2, "effective_density_of_valence_states_at_300_K_per_cm3": 7e+20, "valence_top_at": "Γ", "distance_to_the_next_valence_band_eV": 0.18}, "ground_state": {"method": "r²SCAN+rVV10", "program": "dft", "energy_above_hull_meV_per_atom": 94, "magnetic_order": "none"}, "notes_on_the_results": {"notes": ["Electrons, whose edge lies at the zone-boundary point k = (−0.5, 0.5, 0.5): 1.51 mₑ at 2° from a, 17.6 at 14° from b and 570 normal to the ab plane, with a harmonic mean of 4.16. Their density-of-states mass, with all bands and valleys, is 5.24 mₑ. At the edge's own wavevector, the next band lies 0.14 eV higher. Among the states within 0.1 eV of the edge, that vertical distance falls to about 0.04 eV.", "Holes, whose edge lies at Γ: 2.83 mₑ along [110], 44.2 at 11° from the normal to the ab plane and 70 at 22° from a, with a harmonic mean of 7.69. Their density-of-states mass, with all bands and valleys, is 9.24 mₑ. At the edge's own wavevector, the next band lies 0.40 eV lower. Among the states within 0.1 eV of the edge, that vertical distance falls to about 0.18 eV."], "on_the_method": {"known_error": "We have no test on bands as narrow as its electrons' and holes', whose masses depend strongly on the functional, and whose real carriers often hop as small polarons."}}, "run_times": {"this_property": ["r²SCAN+rVV10 single point with band energies, 4 runs (58 atoms, 24 k-points): from 31 s (bands at 61 k-points) to 72 s (bands at 320 k-points) on 16 vCPUs (AMD EPYC), summing to 3.8 min.", "BoltzTraP2, band interpolation and Boltzmann transport (58 atoms, 5 bands, 318 irreducible k-points): 2 s on 4 vCPUs (Intel Xeon).", "Together these used 60 vCPU-minutes."]}}